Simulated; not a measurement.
{"formula": "TmPO4", "space_group": "I4_1/amd", "property": "the optical frequencies, with the atoms that move in each", "method": {"name": "lattice dynamics at Γ, starting from the crystal as relaxed in r²SCAN0", "program": "our DFT code", "run_in": "r²SCAN0", "as_run": ["Our DFT code calculated the vibrations at Γ by perturbation theory in r²SCAN0, for the relaxed crystal."], "in_general": "The harmonic frequencies at the zone centre of the primitive cell are calculated in the ground state's own method and magnetic order, for a metal or an insulator. They leave out the longitudinal shift, anharmonicity and the rest of the zone, so they can't show that a crystal is stable. Against 15 or more crystals' measurements, r²SCAN's and HSE06's highest frequency was typically 2 or 3% off, more if soft. Our DFT code gives the force constants, or VASP the forces on displaced atoms, from which our own scripts take them. The scripts impose the crystal's symmetry and the acoustic sum rule, and find the modes.", "caveats": ["Our PAW files hold the 4f electrons of Tm in the core, as those of a trivalent ion, so its 4f moments and levels are left out unless a method treats that shell by name."]}, "notes": ["Our DFT code calculated the vibrations at Γ by perturbation theory in r²SCAN0, for the relaxed crystal."], "values": {"lowest_optical_vibration_at_Γ_in_cm⁻¹": 126, "highest_vibration_at_Γ_without_the_longitudinal_shift_in_cm⁻¹": 1110}, "structure": {"origin_choice": 2, "cell": {"a": 6.771, "c": 5.92}, "sites": [["Tm", "4a", 0, 0.75, 0.125], ["P", "4b", 0, 0.25, 0.375], ["O", "16h", 0, 0.0739, 0.2133]], "relaxed_in": "r²SCAN0", "starting_structure": "a measured one from the Crystallography Open Database"}, "notes_on_the_results": {"notes": ["Optical vibrations at Γ in cm⁻¹, each with the element that has the largest share of its kinetic energy: 126 (100% O), 139 (×2, 81% Tm), 145 (95% Tm), 193 (×2, 78% O), 209 (×2, 48% O), 249 (100% O), 272 (55% O), 308 (×2, 72% O), 321 (66% O), 340 (100% O), 352 (×2, 97% O), 437 (100% O), 501 (100% O), 532 (×2, 71% O), 579 (100% O), 599 (×2, 78% O), 653 (66% O), 681 (71% O), 1028 (100% O), 1033 (×2, 59% O), 1045 (100% O), 1068 (×2, 60% O), 1108 (55% O), 1110 (61% O). In a polar crystal these are the transverse frequencies.", "Each element's frequency in cm⁻¹, if one of its atoms moved in every primitive cell, all in step, with the other atoms held, as a root mean square over sites and directions: Tm 157, P 766 and O 624. The root mean square of all the frequencies at Γ, with the three acoustic ones as zero, is 601 cm⁻¹."]}, "run_times": {"this_calculation": ["Our DFT code, r²SCAN0 DFPT Γ-point phonons with their ground state (12 atoms, 4×4×4 k-mesh): 7.4 min on 16 vCPUs (AMD EPYC)."]}}